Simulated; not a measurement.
{"formula": "KMnBrCl2", "space_group": "P4/mmm", "property": "refractive index and optical absorption", "method": {"name": "r²SCAN+U+rVV10 by independent particles, moved to HSE06's gap, without excitons, local fields, phonons or spin–orbit coupling", "program": "dft", "known_error": "We have no test on magnets, and in our tests on 54 other crystals with direct gaps over 1.2 eV, it missed the refractive index measured below the gap by 3% on average."}, "notes": ["In a magnet one shift for all transitions is crude, and those within an ion's own shell, which colour many such crystals, are missing.", "The onsets share the error of HSE06's gap. We have no test on such salts of divalent manganese, and in our tests on ten ionic halides without moments, to which it gave 4 to 6 eV, HSE06 was 1.1 to 2.6 eV narrower than the measured band gap.", "The remaining notes are on the crystal's structure and ground state.", "In our tests on five chlorides and bromides, the gap in r²SCAN with a U was up to 1.5 eV too narrow.", "r²SCAN+U+rVV10 can choose the wrong magnetic order, or give one to a crystal that really has none."], "structure": {"cell": {"a": 4.992, "c": 5.357}, "sites": [["K", "1a", 0, 0, 0], ["Mn", "1d", 0.5, 0.5, 0.5], ["Br", "1c", 0.5, 0.5, 0], ["Cl", "2e", 0, 0.5, 0.5]], "relaxed_in": "r²SCAN+U+rVV10 (U = 1.7 eV on Mn)", "starting_structure": "a calculated one from the Alexandria database"}, "values": {"refractive_index_at_long_wavelengths": 1.78, "electronic_permittivity": 3.16, "refractive_index_at_589_nm": 1.81, "refractive_index_at_589_nm_by_polarisation": {"across c": 1.8, "along c": 1.84}, "birefringence_at_long_wavelengths": 0.032, "birefringence_at_589_nm": 0.038, "abbe_number": 32, "onset_of_direct_absorption_at_1_per_μm_eV": 5.32, "onset_above_band_gap_eV": 0.29, "onset_of_direct_absorption_at_10_per_μm_eV": 5.39, "direct_absorption_at_589_nm_per_μm": 0, "efficiency_of_an_ideal_solar_cell_0.5_μm_thick_by_direct_absorption_percent": 0.0}, "ground_state": {"method": "r²SCAN+U+rVV10", "program": "dft", "energy_above_hull_meV_per_atom": 40, "magnetic_order": "antiferromagnetic"}, "notes_on_the_results": {"notes": ["Every transition is moved up by 0.64 eV, which makes the least direct gap 5.24 eV, as in HSE06. The band gap in HSE06 is 5.03 eV, and without phonons nothing is absorbed between the two.", "The transition across r²SCAN+U+rVV10's least direct gap is forbidden or nearly so: its Kane energy 2|p|²/m is under 0.01 eV. The first transition at that point whose mean Kane energy is 1 eV or more lies 0.47 eV higher.", "The polarisations' onsets lie close together: their spread, from where one reaches 1 per μm to where all do, is 0.03 eV.", "Up to 12 eV, the mean ε₂, smoothed by 0.1 eV, has peaks of 1.7 at 5.5 eV, 3.8 at 6.3 eV, 4.0 at 8.5 eV and 4.4 at 9.4 eV."]}, "run_times": {"this_property": ["HSE06 single point with band energies (10 atoms, 3×3×3 k-mesh, bands at 7 k-points, spin-polarised): 21 s on 16 vCPUs (Intel Xeon).", "r²SCAN+U+rVV10 single point with independent-particle optics (10 atoms, 144 k-points, 36-point k-mesh for the optics, 104 bands, k·p interpolation between the k-points, spin-polarised): 2.2 min on 4 vCPUs (Intel Xeon).", "r²SCAN+U+rVV10 single point with independent-particle optics (10 atoms, 144 k-points, 1 k-point for the optics, 38 empty bands, spin-polarised): 73 s on 4 vCPUs (Intel Xeon).", "Together these used 19 vCPU-minutes."]}}